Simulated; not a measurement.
{"formula": "RuSi4P4", "space_group": "P1", "property": "point defect", "of": {"defect": "S on P's site", "site": ["P", "1a", 0.1609, 0.0181, 0.3199]}, "method": {"name": "DD-RSH-CAM supercell at one k-point, with the atoms held where r²SCAN left them after a search in PBEsol, and corrected for its size", "program": "VASP 6.6.1, with our DFT code for the band gap and the permittivities, and pydefect 0.10.1 for the correction", "known_error": "Seventeen donors' levels were 0.19 eV from measured ones on average, but the six deeper than 0.1 eV were 0.4 off and the worst 1.7."}, "notes": ["VASP then ran DD-RSH-CAM on three of the defect's structures and on the perfect cell, with the atoms held. Those are the states that were stable in r²SCAN or might become so, and the hybrid hasn't tested any other charge. The valence-band top is the perfect cell's highest level, moved by r²SCAN's step from its k-point to the true top, and the gap of 2.1 eV is DD-RSH-CAM's by our DFT code. DD-RSH-CAM's share of exact exchange falls from 100% at short range to 7% at long range, which is the inverse of the crystal's electronic permittivity, and is half way between at 0.4 Å. Where a band edge is made of d levels whose shell isn't full, DD-RSH-CAM's gap can be far too wide: by 1 to 3 eV in the monoxides from MnO to NiO (Liu et al., 2020, J. Phys.: Condens. Matter 32, 015502). In our tests it is 0.7 eV too wide in TiO₂, whose shell is empty, and in LiCoO₂, whose cobalt has no moment, it is 6.5 eV where HSE06 gives 4.2.", "Only the nearest neighbours are listed, so longer bonds may be left out.", "The remaining notes are on the crystal's structure and ground state.", "The gap in r²SCAN is typically 20 to 30% too narrow, by our tests."], "values": {"host_band_gap_eV": 2.09, "stable_charges": [1, -1], "transition_levels": [{"charges": "+1/-1", "above_valence_band_eV": 1.81, "below_conduction_band_eV": 0.28}]}, "structure": {"cell": {"a": 4.952, "b": 5.652, "c": 6.181, "alpha": 85.5, "beta": 68.24, "gamma": 70.65}, "sites": [["Ru", "1a", 0, 0, 0], ["Si", "1a", 0.2375, 0.3455, 0.4333], ["Si", "1a", 0.3599, 0.5967, 0.8812], ["Si", "1a", 0.6713, 0.777, 0.2267], ["Si", "1a", 0.845, 0.974, 0.6902], ["P", "1a", 0.1609, 0.0181, 0.3199], ["P", "1a", 0.3425, 0.2297, 0.7592], ["P", "1a", 0.6209, 0.4132, 0.1237], ["P", "1a", 0.7677, 0.6447, 0.5643]], "relaxed_in": "r²SCAN", "starting_structure": "a calculated one from the Materials Project"}, "ground_state": {"method": "r²SCAN", "program": "our DFT code", "energy_above_hull_meV_per_atom": 0, "magnetic_order": "none"}, "notes_on_the_results": {"notes": ["Charges from +1 to −1 were calculated, in a supercell of 54 atoms whose images lie 9.6 Å apart. There, at one mean-value k-point, away from Γ, VASP relaxed 13 defect structures with PBEsol, and then, with r²SCAN, the best at each charge that the defect held. A relaxation stops, often at its first step in the second functional, once it is predicted to gain under 4 meV more in the first or 8 meV in the second, and that gain is counted. One that runs out of steps may have up to 50 meV left. The size correction (after Kumagai and Oba) uses a static permittivity of 15.4 to 17.8 by axis. Of three sites it is on the one that is lowest at a charge of +1, by 0.12 and 0.13 eV in PBEsol. Its other charges were started only there, and on another site its levels may differ. Of the four sites that P has, only three were calculated.", "As the Fermi level rises through the gap, the defect's charge goes from +1 to −1. (+1/−1) lies 1.81 eV above the valence-band top and 0.28 eV below the conduction-band bottom. It takes more than one electron at once (negative U), and there the charge 0 lies 0.11 eV higher.", "Counting from the valence-band top, the study from r²SCAN's energies, in HSE06's gap of 2.2 eV, has (+1/−1) at 1.93 eV. That puts (+1/−1) 0.31 eV below HSE06's conduction-band bottom.", "At a charge of +1, it has 3 Si at 2.21 to 2.37 Å and 1 Ru at 2.48 Å, where P had 3 Si at 2.22 to 2.31 Å and 1 Ru at 2.41 Å. At a charge of −1, it has 2 Si at 2.17 to 2.23 Å and 1 Ru at 2.51 Å, where P had 3 Si at 2.22 to 2.31 Å and 1 Ru at 2.41 Å (of which 1 Si is now 2.98 Å away)."]}, "run_times": {"this_property": ["Our DFT code, r²SCAN DFPT permittivity and Born charges with their ground state (9 atoms, 120 k-points, further k-points of its own for the field's response): 33 s on 16 vCPUs (AMD EPYC).", "Our DFT code, RPA@r²SCAN dielectric matrix at one q-point with its ground state (9 atoms, 4 k-points, 632 empty bands, 150 eV screening cutoff): 14 s on 16 vCPUs (AMD EPYC).", "Our DFT code, DD-RSH-CAM single point (9 atoms, 75 k-points): 1.8 min on 16 vCPUs (AMD EPYC).", "Our DFT code, DD-RSH-CAM's screened stand-in single point with band energies (9 atoms, 75 k-points, bands at 9 k-points): 2.4 min on 16 vCPUs (AMD EPYC).", "Our DFT code, r²SCAN single point (9 atoms, 75 k-points): 9 s on 4 vCPUs (AMD EPYC).", "Our DFT code, HSE06 single point with band energies (9 atoms, 75 k-points, bands at 9 k-points): 2.1 min on 16 vCPUs (AMD EPYC).", "Our DFT code, r²SCAN single point with band energies (9 atoms, 150 k-points, bands at 4 k-points): 15 s on 4 vCPUs (AMD EPYC).", "Our DFT code, r²SCAN DFPT Γ-point phonons, permittivity and Born charges with their ground state (9 atoms, 120 k-points, further k-points of its own for the field's response): 59 s on 16 vCPUs (AMD EPYC).", "pydefect, finite-size charge corrections, 14 runs: 2 to 3 s each on 4 vCPUs (Intel Xeon), summing to 32 s.", "Its runs, timed or not, include those on the perfect crystal, and the semilocal search for the defect's structures."]}}